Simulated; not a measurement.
{"formula": "Nb3SeI3Cl4", "space_group": "P3m1", "property": "refractive index and optical absorption", "method": {"name": "r²SCAN+rVV10 by independent particles, moved to HSE06's gap, without excitons, local fields, phonons or spin–orbit coupling", "program": "dft", "known_error": "In our tests on 54 crystals with direct gaps over 1.2 eV, it missed the refractive index measured below the gap by 3% on average, while Abbe numbers were about a quarter too high, and absorption near the edge was often only half the measured."}, "notes": ["Local fields would lower the index and the absorption most for light polarised perpendicular to its layers. In our tests on four layered semiconductors, that index less the one within the layers was 0.2 to 0.6 too high, so a large birefringence may be half the real one, and a small one many times too small or of the wrong sign. If p, d or f levels of I form a band edge, spin–orbit coupling mixes them, which can brighten a weak or forbidden transition, though not one that parity forbids.", "The onsets share the error of HSE06's gap. We have no test on such crystals, and in our tests on other compounds of early transition metals HSE06 was usually wider than the measured gap, mostly an edge of absorption, by 0.4 to 1.0 eV."], "caution": "Some of these results are doubtful; see the notes after them.", "values": {"refractive_index_at_long_wavelengths": 2.75, "electronic_permittivity": 7.56, "refractive_index_at_589_nm": 2.91, "refractive_index_at_589_nm_by_polarisation": {"across c": 3.01, "along c": 2.73}, "birefringence_at_long_wavelengths": 0.531, "birefringence_at_589_nm": 0.283, "abbe_number": null, "onset_of_direct_absorption_at_1_per_μm_eV": 1.65, "onset_above_band_gap_eV": 0.04, "onset_of_direct_absorption_at_10_per_μm_eV": 1.73, "direct_absorption_at_589_nm_per_μm": 7.4, "efficiency_of_an_ideal_solar_cell_0.5_μm_thick_by_direct_absorption_percent": 29.0}, "structure": {"cell": {"a": 7.269, "c": 6.403}, "sites": [["Nb", "3d", 0.1326, 0.8674, 0], ["Se", "1a", 0, 0, 0.2926], ["I", "3d", 0.5027, 0.4973, 0.2525], ["Cl", "1b", "1/3", "2/3", 0.8102], ["Cl", "3d", 0.8378, 0.1622, 0.7586]], "relaxed_in": "r²SCAN+rVV10", "starting_structure": "a calculated one, made by putting other elements into a structure from the Materials Project or the Crystallography Open Database and relaxing it with the learned potential PET-OMat"}, "ground_state": {"method": "r²SCAN+rVV10", "program": "dft", "energy_above_hull_meV_per_atom": 37, "magnetic_order": "none"}, "notes_on_the_results": {"notes": ["Every transition is moved up by 0.64 eV, which makes the least direct gap 1.65 eV, as in HSE06. The band gap in HSE06 is 1.60 eV, and without phonons nothing is absorbed between the two.", "The transition across r²SCAN+rVV10's least direct gap, at M, is weak: its Kane energy 2|p|²/m is 0.07 eV, as a mean over polarisations (0.10 across c and 0.02 along c). The first transition at that point whose mean Kane energy is 1 eV or more lies 2.86 eV higher. But absorption is strong just above that gap, so the transition across the least direct gap doesn't describe the edge.", "The polarisations' onsets lie close together: their spread, from where one reaches 1 per μm to where all do, is 0.01 eV.", "Up to 9 eV, the mean ε₂, smoothed by 0.1 eV, has 6 peaks, of which the lowest in energy and the most prominent are 4.5 at 1.9 eV, 5.2 at 2.9 eV, 8.1 at 3.8 eV and 8.2 at 6.0 eV.", "Light of 589 nm lies above the direct gap, so the index there is the real part of a complex one, which we haven't tested and which can change fast with the wavelength. The mean index doesn't rise from 656 nm to 486, where it is 3.24 and 3.20, so it has no Abbe number.", "Sunlight (AM1.5G) offers 25.4 mA/cm² above the band gap of 1.60 eV, of which a film 500 nm thick on a mirror, with no reflection at its front, absorbs 24.2. With only the radiative loss of a perfect absorber with that gap, a film's efficiency would be 29.0%.", "Spin–orbit coupling, which is left out, narrows the least direct gap by 0.16 eV, and may move the onsets by as much. The absorption at 589 nm could then be much stronger.", "The remaining notes are on the crystal's structure and ground state.", "At its size, the gap in r²SCAN+rVV10 is typically 20 to 40% too narrow, by our tests, and can be under half the real one."]}, "run_times": {"this_property": ["HSE06 single point with band energies (11 atoms, 80 k-points, bands at 6 k-points): 88 s on 16 vCPUs (Intel Xeon).", "r²SCAN+rVV10 single point with independent-particle optics (11 atoms, 80 k-points, 135 bands, k·p interpolation between the k-points): 2.0 min on 4 vCPUs (Intel Xeon).", "r²SCAN+rVV10 single point with independent-particle optics (11 atoms, 80 k-points, 1 k-point for the optics, 33 empty bands): 74 s on 4 vCPUs (Intel Xeon).", "Together these used 36 vCPU-minutes."]}}